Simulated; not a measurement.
{"formula": "Y2MnO4(AsO4)", "space_group": "I-4m2", "property": "lattice thermal conductivity", "of": {"temperature_K": 600}, "method": {"name": "the phonons' Boltzmann equation with three-phonon, four-phonon and isotope scattering but none by spins, and wave-like tunnelling between branches, on forces from r²SCAN+U", "program": "The DFT code, phono3py 4.13 and FourPhonon 1.3, with our own scripts for the force constants", "known_error": "In our test of r²SCAN near 300 K on 44 crystals that are bonded in three dimensions, it lay typically 13% above single crystals' measured values and 50% above polycrystals', and one in ten was off by a factor of 2. None of those was a metal or a magnet, or held hydrogen."}, "notes": ["The crystal is taken as perfectly ordered, and any mixing of its elements on one kind of site, as in a solid solution, would usually lower the conductivity, and greatly if their masses differ widely.", "The conductivity is a mean over directions, for the perfect lattice as it is at 0 K, whether or not that survives to this temperature.", "The force constants were fitted to the forces in 58 randomly displaced supercells, with Born charges found by perturbation theory with PBEsol+U, on the crystal as relaxed in that, with a U of 3.9 eV on Mn.", "The strongest bonds set the cubic forces' share, which says little of a loosely held atom.", "The carriers' medians are weighted by the heat that each mode carries, and that of the free path needn't be the product of the other two. These medians follow whichever modes still carry the heat, so more scattering can raise them.", "Branches are counted from the lowest at each wavevector.", "The phonons' mesh has 686 wavevectors, and a listed mode's share of the heat is that of all its equivalent wavevectors together. The modes nearest Γ also stand for the longer waves that the mesh misses, so their shares, and those of the lowest frequencies, depend on the mesh.", "Tunnelling between branches is in the conductivity, and is left out of the shares of the heat and of the medians.", "An element's sites are numbered in the order in which the structure lists them.", "The heat capacity and the diffusivity too are the vibrations' alone.", "Wavevectors q are in the reciprocal axes of the conventional cell.", "The remaining notes are on the crystal's structure and ground state.", "In our tests on oxides, the gap in r²SCAN with a U missed measured ones by 0.5 eV on average, and was about as often too wide as too narrow.", "r²SCAN+U can choose the wrong magnetic order, or give one to a crystal that really has none."], "values": {"conductivity_W_per_m_K": 5.1, "conductivity_by_axis_W_per_m_K": {"a": 4.3, "b": 4.3, "c": 6.6}, "isotopically_pure_conductivity_W_per_m_K": 5.1, "conductivity_in_100_nm_grains_W_per_m_K": 4.1, "conductivity_by_axis_within_one_100_nm_grain_W_per_m_K": {"a": 3.5, "b": 3.5, "c": 5.4}, "frequency_below_which_heat_is_carried_in_100_nm_grains_cm-1": {"50%": 88, "90%": 211}, "percent_of_heat_by_the_lowest_three_branches_in_100_nm_grains": 68, "lattice_thermal_diffusivity_mm2_per_s": 1.8, "isochoric_heat_capacity_MJ_per_m3_K": 2.88, "heat_carriers": {"median_free_path_nm": 15, "median_speed_km_per_s": 3.5, "median_lifetime_ps": 4.0, "percent_of_heat_capacity_that_carries_half_the_heat": 1.4}, "frequency_below_which_heat_is_carried_cm-1": {"50%": 76, "90%": 199}, "percent_of_heat_by_frequency_cm-1": {"0 to 50": 23, "50 to 100": 43, "100 to 150": 15, "150 to 200": 9, "200 to 250": 4, "250 to 300": 2, "over 300": 4}, "percent_of_heat_by_branch": {"1": 36, "2": 24, "3": 14, "4": 3, "5": 2, "6": 3, "7 to 36": 18}, "modes_that_carry_the_most_heat": [{"branch": 3, "at": "q = (1/7, 0, 1/7)", "equivalent_wavevectors": 8, "frequency_cm-1": 75, "speed_km_per_s": 7.4, "lifetime_ps": 6.0, "percent_of_heat": 3.6}, {"branch": 1, "at": "q = (1/7, 0, 0)", "equivalent_wavevectors": 4, "frequency_cm-1": 13, "speed_km_per_s": 1.9, "lifetime_ps": 160, "percent_of_heat": 3.4}, {"branch": 1, "at": "q = (1/7, 0, 1/7)", "equivalent_wavevectors": 8, "frequency_cm-1": 30, "speed_km_per_s": 3.2, "lifetime_ps": 28, "percent_of_heat": 3.2}, {"branch": 2, "at": "q = (1/7, 0, 0)", "equivalent_wavevectors": 4, "frequency_cm-1": 24, "speed_km_per_s": 3.5, "lifetime_ps": 42, "percent_of_heat": 3.1}, {"branch": 3, "at": "q = (1/7, 0, 0)", "equivalent_wavevectors": 4, "frequency_cm-1": 47, "speed_km_per_s": 6.8, "lifetime_ps": 8.0, "percent_of_heat": 2.2}, {"branch": 3, "at": "q = (0, 0, 1/7)", "equivalent_wavevectors": 2, "frequency_cm-1": 64, "speed_km_per_s": 8.3, "lifetime_ps": 8.8, "percent_of_heat": 2.1}, {"branch": 1, "at": "q = (2/7, 1/7, 1/7)", "equivalent_wavevectors": 16, "frequency_cm-1": 54, "speed_km_per_s": 4.2, "lifetime_ps": 6.7, "percent_of_heat": 1.9}, {"branch": 2, "at": "q = (1/7, 0, 1/7)", "equivalent_wavevectors": 8, "frequency_cm-1": 45, "speed_km_per_s": 4.4, "lifetime_ps": 8.1, "percent_of_heat": 1.7}], "heat_capacity_weighted_anharmonic_linewidth_percent_of_frequency": 3.4, "cubic_forces_at_classical_thermal_displacements_percent_of_harmonic": 22, "four_phonon_percent_of_heat_carrying_phonons_scattering": 13, "tunnelling_percent_of_conductivity": 11}, "structure": {"cell": {"a": 7.086, "c": 6.256}, "sites": [["Y", "2a", 0, 0, 0], ["Y", "2c", 0, 0.5, 0.25], ["Mn", "2b", 0, 0, 0.5], ["As", "2d", 0, 0.5, 0.75], ["O", "8i", 0.1812, 0, 0.6748], ["O", "8i", 0.3189, 0, 0.0749]], "relaxed_in": "r²SCAN+U (U = 1.7 eV on Mn)", "starting_structure": "a calculated one, made by putting other elements into a structure from the Materials Project or the Crystallography Open Database and relaxing it with the learned potential PET-OMat"}, "ground_state": {"method": "r²SCAN+U", "program": "dft", "energy_above_hull_meV_per_atom": 67, "magnetic_order": "antiferromagnetic"}, "notes_on_the_results": {"notes": ["The forces are those of the antiferromagnetic state that was calculated, at 0 K. Its spins or orbitals then have less symmetry than the crystal, so the fit averages the force constants over their domains, and misses the harmonic forces by 0.8%. Heat that the spins carry is left out, and so is their scattering of phonons. That scattering would lower the lattice's part, above all where the spins are disordered. In our test at 300 K, MnF₂, MnO and MnTe, and NiO and Fe₂O₃ with a U, came out at 0.7 to 1.4 times their measured conductivities, but Cr₂O₃ at 3.4 times.", "The conductivity would be 17% higher without four-phonon scattering, and 1% higher in the relaxation-time approximation.", "Our own correction for the longest sound waves, which phono3py's mesh samples poorly, gives 10% of the conductivity.", "The grains' walls are taken to scatter every phonon. The conductivity in grains includes 0.58 W/(m K) of tunnelling, which was calculated again with the walls' scattering added to the modes' widths. The values by axis within one grain include tunnelling.", "Tunnelling isn't calculated again for the mean values without four-phonon scattering and with one isotope of each element, but is held at 0.58 W/(m K).", "By the fitted force constants, the lowest optical mode at Γ is 84 cm⁻¹, moving the atoms mostly perpendicular to c, with 100% of its kinetic energy on O (54% on O1 and 46% on O2); and the lowest mode of the waves that double the cell, at the zone-boundary point q = (0, 0, 1), is 62 cm⁻¹, moving the atoms mostly perpendicular to c, with 47% of its kinetic energy on Y (24% on Y1 and 24% on Y2), 23% on O (12% on O2 and 12% on O1), 16% on As and 13% on Mn. A mode can be low because its atoms are heavy, so these shares needn't show which atom is held most loosely.", "A separate calculation of its harmonic spectrum, by frozen waves, found no imaginary mode at its own wavevectors."]}, "run_times": {"this_property": ["Drawing of randomly displaced supercells: 2 s on 4 vCPUs (AMD EPYC).", "r²SCAN+U single point, 62 runs (spin-polarised): from 24 s (72 atoms, 2×2×2 k-mesh) to 2.1 min (120 atoms, 12 k-points) on 16 vCPUs (AMD EPYC), summing to 59 min.", "PBEsol+U single point, 4 runs (24 atoms, spin-polarised): from 16 s (18 k-points, light settings) to 26 s (30 k-points) on 4 vCPUs (AMD EPYC), summing to 83 s.", "PBEsol+U single point (24 atoms, 128 k-points, spin-polarised): 21 s on 16 vCPUs (AMD EPYC).", "PBEsol+U search for the lowest filling of the orbitals, 2 runs (24 atoms, 9 k-points, spin-polarised, light settings): 8 to 17 s each on 4 vCPUs (AMD EPYC).", "PBEsol+U relaxation (24 atoms, 30 k-points, spin-polarised, 6 steps): 20 s on 16 vCPUs (AMD EPYC).", "PBEsol+U single point with band energies, 3 runs (24 atoms, 128 k-points, spin-polarised): from 25 s (bands at 15 k-points) to 47 s (bands at 78 k-points) on 16 vCPUs (AMD EPYC), summing to 99 s.", "PBEsol+U DFPT permittivity and Born charges with their ground state (24 atoms, 48 k-points, further k-points of its own for the field's response, spin-polarised): 93 s on 16 vCPUs (AMD EPYC).", "phono3py and FourPhonon, phonon Boltzmann transport with three-phonon scattering and randomly sampled four-phonon processes, after a fit of force constants to given forces (12 atoms, 686 three-phonon q-points): 2.8 min on 16 vCPUs (AMD EPYC).", "Together these used 18 vCPU-hours."]}}